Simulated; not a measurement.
{"formula": "Y2OS2", "space_group": "P2_1/c", "property": "point defect", "of": {"defect": "Cl on S's site", "site": ["S", "4e", 0.1801, 0.6335, 0.5758]}, "method": {"name": "r²SCAN supercell at one k-point, searched from several starting structures in PBEsol, corrected for its size, and set against HSE06's band edges", "program": "VASP 6.6.1, with our DFT code for the band edges and the permittivity, and pydefect 0.10.1 for the correction"}, "notes": ["Charges from +1 to −1 were calculated, in a supercell of 60 atoms whose images lie 9.7 Å apart. There, at one mean-value k-point, away from Γ, VASP relaxed eleven defect structures with PBEsol, and then, with r²SCAN, the best at each charge that the defect held. A relaxation stops, often at its first step in the second functional, once it is predicted to gain under 4 meV more in the first or 8 meV in the second, and that gain is counted. One that runs out of steps may have up to 50 meV left. The size correction (after Kumagai and Oba) uses a static permittivity of 15.8 to 17.3 by axis. Of two sites it is on the one that is lowest at a charge of +1, by 0.08 eV in PBEsol. Its other charges were started only there, and on another site its levels may differ.", "The remaining notes are on the crystal's structure and ground state.", "The gap in r²SCAN is typically 20 to 30% too narrow, by our tests."], "caution": "Some of these results are doubtful; see the notes after them.", "structure": {"cell": {"a": 8.282, "b": 6.89, "c": 6.866, "beta": 99.48}, "sites": [["Y", "4e", 0.0757, 0.1444, 0.3217], ["Y", "4e", 0.3612, 0.5541, 0.2497], ["O", "4e", 0.1166, 0.0872, 0.6494], ["S", "4e", 0.1801, 0.6335, 0.5758], ["S", "4e", 0.4241, 0.2234, 0.4694]], "relaxed_in": "r²SCAN", "starting_structure": "a measured one from the Crystallography Open Database"}, "values": {"host_band_gap_eV": 3.58, "stable_charges": [1, 0], "transition_levels": [{"charges": "+1/0", "above_valence_band_eV": 3.48, "below_conduction_band_eV": 0.1, "kind": "shallow donor"}], "formation_energy_with_fermi_level_at_valence_band_top_eV": {"+1": -2.3, "0": 1.18}, "formation_energy_with_fermi_level_in_mid_gap_eV": -0.51, "growth_for_these_energies": {"favours_the_defect": "most", "chemical_potentials_from_elements_at_0_K_eV": {"Cl": -2.88, "S": -2.69}, "in_equilibrium_with": ["the phases into which the crystal would decompose, in its place", "solid Y₂S₃ (structure by analogy)", "solid Y₂O₂S from the Materials Project", "solid Y₃S₄ (structure by analogy)", "solid YOCl from the Materials Project"]}}, "ground_state": {"method": "r²SCAN", "program": "our DFT code", "energy_above_hull_meV_per_atom": 11, "magnetic_order": "none"}, "notes_on_the_results": {"notes": ["Aligned by the mean electrostatic potential, HSE06's valence-band top lies 0.43 eV below r²SCAN's, and its conduction-band bottom 0.19 eV above r²SCAN's, whose gap is 2.97 eV with the supercell's settings. Unless it is said below, a deep level stays put while those edges move, so its depth changes by that edge's shift.", "The level (+1/0) is shallow: no deeper state of its electron was found by a search that began in PBEsol, and a hydrogen-like model with a calculated band mass of 2 free-electron masses binds it by roughly 0.099 eV.", "At a charge of +1, it has 5 Y at 2.83 to 3.34 Å, 4 O at 3.17 to 3.33 Å and 1 S at 3.42 Å, where S had 5 Y at 2.78 to 3.17 Å, 4 O at 3.22 to 3.35 Å and 1 S at 3.49 Å.", "These energies put the crystal 11 meV per atom above its competing phases of other formulas, which is within the functional's error, so it is taken as level with them, which narrows the chemical potentials' range or fixes them.", "At a charge of −1 the extra electrons spread widely from each of the search's usual starting structures that settled in PBEsol, whose conduction band lies too low. So four distorted starting structures were relaxed again at a k-point where that band lies 0.06 eV higher. None gave a settled structure with those electrons localised in the gap. A DX centre isn't ruled out.", "Cl₂ and O₂ are taken as no richer than at 1000 K and 1 bar, and all else is at 0 K. With the Fermi level less than 2.30 eV above the valence-band top its energy is below zero, so it would form until it had pushed the Fermi level back.", "Only the nearest neighbours are listed, so longer bonds may be left out. HSE06 often makes so wide a gap too narrow, by a few tenths of an eV or, in the widest, by over 2 eV, so levels may lie further from one edge or both than is given, and one just inside the true gap may be missed. The edges' error also passes into the formation energies of charged states, and of those with a shallow or localised carrier."], "on_the_method": {"known_error": "Twenty donors' levels were 0.15 eV from measured ones on average, but the seven deeper than 0.1 eV were 0.4 off and the worst 1.4; formation energies were 0.5 eV off for Schottky and Frenkel pairs, nearly all in halides, and a like calculation of neutral oxygen vacancies was 0.8 eV off."}}, "run_times": {"this_property": ["Our DFT code, r²SCAN single point (20 atoms, 24 k-points): 11 s on 4 vCPUs (AMD EPYC).", "Our DFT code, HSE06 single point with band energies (20 atoms, 24 k-points, bands at 1 k-point): 1.8 min on 16 vCPUs (AMD EPYC).", "Our DFT code, r²SCAN single point with band energies (20 atoms, 54 k-points, bands at 4 k-points): 18 s on 4 vCPUs (AMD EPYC).", "Our DFT code, r²SCAN DFPT Γ-point phonons, permittivity and Born charges with their ground state (20 atoms, 24 k-points, further k-points of its own for the field's response): 55 s on 16 vCPUs (AMD EPYC).", "pydefect, finite-size charge corrections, 10 runs: 2 to 3 s each on 4 vCPUs (AMD EPYC), summing to 26 s.", "Its runs, timed or not, include those on the perfect crystal, and any on an element, but not those behind its hull of competing phases."]}}